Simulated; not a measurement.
{"formula": "BaMgAl2Sn", "space_group": "Imm2", "property": "optical response and colour of a metal", "method": {"name": "r²SCAN", "program": "dft", "known_error": "In our tests on 21 metals, its reflectance near 633 nm missed the measured one by 4 percentage points in the median, but by 19 to 28 in copper, TiN and AuAl₂, and in an earlier test by 38 in VN."}, "notes": ["The spectrum is that of independent particles, without local fields or spin–orbit coupling. The free electrons' damping isn't calculated, but taken as 0.1 eV. The transitions between bands are smeared by 0.1 eV, and their lifetimes, which would smooth peaks and dips, are left out.", "A reflectance is a flat surface's at normal incidence, and the colour is that of its mirror reflection in daylight. They and ε are means over polarisations. The film is free-standing and has that mean ε, and the sunlight is AM1.5G. The sphere is far smaller than the wavelength, and a value for a range is a mean over photon energy.", "The lowest plasmon is taken as the first energy at which ε₁ rises through zero with an ε₂ under 2, or under 5 if that zero is sharp. The strongest peak of energy loss can lie far higher. Over 8 eV ε₁ often grazes zero, so the plasmon can be many eV wide, and another zero could have counted. Its energy hasn't been tested against measurement."], "structure": {"cell": {"a": 4.738, "b": 4.778, "c": 11.722}, "sites": [["Ba", "2a", 0, 0, 0], ["Mg", "2b", 0, 0.5, 0.2535], ["Al", "2a", 0, 0, 0.3776], ["Al", "2b", 0, 0.5, 0.7579], ["Sn", "2a", 0, 0, 0.6136]], "relaxed_in": "r²SCAN", "starting_structure": "a calculated one from the Alexandria database"}, "values": {"unscreened_plasma_energy_of_free_electrons_eV": 2.48, "least_unscreened_plasma_energy_over_polarisations_eV": 2.05, "polarisation_of_plasmon_and_onset": "along b", "lowest_plasmon_eV": 11.56, "interband_onset_eV": null, "reflectance_percent": {"450 nm": 58, "550 nm": 55, "633 nm": 52, "650 nm": 52}, "permittivity_at_633_nm": {"ε1": 7.3, "ε2": 23}, "interband_ε2": {"0.5 eV": 38, "0.75 eV": 26, "1 eV": 23, "1.25 eV": 23, "1.5 eV": 21, "2 eV": 23, "3 eV": 18, "5 eV": 4.4}, "colour_CIELAB": {"L*": 79, "a*": -1, "b*": -3, "C*": 3}, "sunlight_absorbed_by_an_opaque_piece_percent": 46, "daylight_through_a_10_nm_film_percent": 18, "width_of_hyperbolic_range_eV": 0.0, "absorption_of_a_small_sphere_in_water_um2_per_um3": {"400 to 700 nm": 12, "700 to 1350 nm": 5.1}, "mean_interband_ε2_from_800_to_2500_nm": 25}, "ground_state": {"method": "r²SCAN", "program": "dft", "energy_above_hull_meV_per_atom": 69, "magnetic_order": "none"}, "notes_on_the_results": {"notes": ["The free electrons' plasma energy is 2.48 eV (2.6 along a, 2.8 along b and 2.1 along c). The plasmon is given for light polarised along b, where the crystal conducts best. That polarisation's ε₁ first rises through zero at 1.04 eV, but with an ε₂ of 26 that is too damped to count as a plasmon. The lowest zero that is sharp, or has little loss, is the plasmon at 11.56 eV.", "For light polarised along b, the ε₂ of the transitions between bands is already over 1 at 0.3 eV, the lowest energy that is looked at, so no onset is given. A clear window, in which it stays under 1 just above the plasmon, is looked for only where the plasmon lies under 5 eV.", "At 633 nm, depending on the polarisation, it reflects 51% along a, 48% along b and 57% along c, a contrast of 9 points.", "The absorption of a small sphere of it in water has no strong, clear peak between 0.5 and 5 eV, but rises to 105 μm² per μm³ by 5 eV. The sphere's plasmon needs ε₁ near −3.5 and a small ε₂.", "From 0.47 eV to 1.03 eV, ε₁ is negative for one polarisation and positive for another, and that is the widest of several such stretches. But to count as hyperbolic it has to be larger in size than ε₂ in both, and no such range is 0.05 eV wide. Within that stretch it comes nearest at 0.58 eV, where ε is −12 + 39i along a, −22 + 40i along b and 12 + 22i along c."]}, "run_times": {"this_property": ["r²SCAN single point with independent-particle optics (5 atoms, 480 k-points, 240-point k-mesh for the optics, 64 bands, k·p interpolation between the k-points): 31 s on 4 vCPUs (AMD EPYC)."]}}